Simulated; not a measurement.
{"series": "Exchange of hydroxide, oxide or water for Cl⁻, and a proton, to give Hf(IV) with n × chloride, at a net charge of 0", "what_changes": "the number of ligands, n", "about": "These values are gathered from the members' own records, and the series may have further members that aren't given here. A pair of members is compared in the methods that have both. The methods disagree on it if two put it in opposite orders, each by more than any stated margin, and it's otherwise too close to tell if one is within that margin. Signs are counted likewise. A percentage is null where the mean size is within the margin. Agreement between methods doesn't show that they're right.", "quantities": [{"quantity": "log₁₀ K of exchange, with 12 outer waters", "methods_and_checks": ["Single points in def2-TZVPD and SMD water, with any CCSD(T) in a local approximation (DLPNO) and near its basis limit, on B3LYP-D4's structures and vibrations of the lowest forms that a learned potential proposed, at 25 °C. Any CCSD(T) has ωB97M-V's outer waters. All methods share their arrangements, which scatter by about 6 kJ/mol a solute, so small differences between members may be chance. We found too few measured constants of this sort to check it. As a rough guide, this is the check of our binding constants. Against 553 binding constants that were measured, or follow from measured constants, ωB97M-V's values with 12 outer waters were 2.5 powers of ten off on average (50% of their mean size), with a mean error of +1.8."], "members": [{"member": "n = 1", "note": "[Hf(OH)₄(H₂O)₂] + Cl⁻ + H⁺ ⇌ [HfCl(OH)₃(H₂O)₂] + H₂O.", "ωB97M-V": 3.2, "PBE0-D3(BJ)": 2.8, "r²SCAN-D4": 1.6, "CCSD(T)": 4.5}, {"member": "n = 2", "note": "[HfCl(OH)₃(H₂O)₂] + Cl⁻ + H⁺ ⇌ [HfCl₂(OH)₂(H₂O)₂] + H₂O.", "ωB97M-V": -0.4, "PBE0-D3(BJ)": -1.1, "r²SCAN-D4": -2.4, "CCSD(T)": 0.9}, {"member": "n = 3", "note": "[HfCl₂(OH)₂(H₂O)₂] + Cl⁻ + H⁺ ⇌ [HfCl₃(OH)(H₂O)₂] + H₂O.", "ωB97M-V": -0.4, "PBE0-D3(BJ)": -0.9, "r²SCAN-D4": -1.2, "CCSD(T)": 1.3}, {"member": "n = 4", "note": "[HfCl₃(OH)(H₂O)₂] + Cl⁻ + H⁺ ⇌ [HfCl₄(H₂O)₂] + H₂O.", "ωB97M-V": -2.0, "PBE0-D3(BJ)": -2.4, "r²SCAN-D4": -3.7, "CCSD(T)": -0.6}], "agreement": {"margin": 0.5, "all methods": {"on_each_member's_sign": {"agree": 2, "disagree": 2}, "on_each_pair's_order": {"agree": 5, "disagree": 0, "too_close_to_tell": 1}}, "PBE0-D3(BJ) against ωB97M-V": {"on_each_member's_sign": {"agree": 2, "disagree": 0, "too_close_to_tell": 2}, "on_each_pair's_order": {"agree": 5, "disagree": 0, "too_close_to_tell": 1}, "mean_difference": -0.5, "mean_absolute_difference_as_percent_of_the_mean_size": 33.3, "mean_absolute_difference_in_changes_between_members_as_percent_of_their_mean_size": 6.4}, "r²SCAN-D4 against ωB97M-V": {"on_each_member's_sign": {"agree": 2, "disagree": 0, "too_close_to_tell": 2}, "on_each_pair's_order": {"agree": 5, "disagree": 0, "too_close_to_tell": 1}, "mean_difference": -1.53, "mean_absolute_difference_as_percent_of_the_mean_size": 101.7, "mean_absolute_difference_in_changes_between_members_as_percent_of_their_mean_size": 23.7}, "CCSD(T) against ωB97M-V": {"on_each_member's_sign": {"agree": 2, "disagree": 0, "too_close_to_tell": 2}, "on_each_pair's_order": {"agree": 5, "disagree": 0, "too_close_to_tell": 1}, "mean_difference": 1.43, "mean_absolute_difference_as_percent_of_the_mean_size": 95.0, "mean_absolute_difference_in_changes_between_members_as_percent_of_their_mean_size": 8.3}}}, {"quantity": "log₁₀ K of exchange, with no outer waters", "methods_and_checks": ["Single points in def2-TZVPD and SMD water, with any CCSD(T) in a local approximation (DLPNO) and near its basis limit, on B3LYP-D4's structures and vibrations of the lowest forms that a learned potential proposed, at 25 °C. Each species' form was chosen by ωB97M-V, allowing for outer waters, and so needn't be its lowest without them, or in another method. We found too few measured constants of this sort to check it. As a rough guide, this is the check of our binding constants. Against 553 binding constants that were measured, or follow from measured constants, ωB97M-V's values with no outer waters were 9.3 powers of ten off on average (185% of their mean size), with a mean error of +9.3."], "members": [{"member": "n = 1", "note": "[Hf(OH)₄(H₂O)₂] + Cl⁻ + H⁺ ⇌ [HfCl(OH)₃(H₂O)₂] + H₂O.", "ωB97M-V": 9.2, "PBE0-D3(BJ)": 12.5, "r²SCAN-D4": 11.1, "LC-ωPBE-D3(BJ)": 12.7, "CCSD(T)": 12.2}, {"member": "n = 2", "note": "[HfCl(OH)₃(H₂O)₂] + Cl⁻ + H⁺ ⇌ [HfCl₂(OH)₂(H₂O)₂] + H₂O.", "ωB97M-V": 6.1, "PBE0-D3(BJ)": 9.5, "r²SCAN-D4": 8.1, "LC-ωPBE-D3(BJ)": 9.6, "CCSD(T)": 9.1}, {"member": "n = 3", "note": "[HfCl₂(OH)₂(H₂O)₂] + Cl⁻ + H⁺ ⇌ [HfCl₃(OH)(H₂O)₂] + H₂O.", "ωB97M-V": 3.9, "PBE0-D3(BJ)": 7.2, "r²SCAN-D4": 5.7, "LC-ωPBE-D3(BJ)": 7.4, "CCSD(T)": 7.1}, {"member": "n = 4", "note": "[HfCl₃(OH)(H₂O)₂] + Cl⁻ + H⁺ ⇌ [HfCl₄(H₂O)₂] + H₂O.", "ωB97M-V": 2.3, "PBE0-D3(BJ)": 6.0, "r²SCAN-D4": 4.6, "LC-ωPBE-D3(BJ)": 5.7, "CCSD(T)": 5.3}], "agreement": {"margin": 0.5, "all methods": {"on_each_member's_sign": {"agree": 4, "disagree": 0}, "on_each_pair's_order": {"agree": 6, "disagree": 0}}, "PBE0-D3(BJ) against ωB97M-V": {"on_each_member's_sign": {"agree": 4, "disagree": 0}, "on_each_pair's_order": {"agree": 6, "disagree": 0}, "mean_difference": 3.43, "mean_absolute_difference_as_percent_of_the_mean_size": 63.7, "mean_absolute_difference_in_changes_between_members_as_percent_of_their_mean_size": 5.7}, "r²SCAN-D4 against ωB97M-V": {"on_each_member's_sign": {"agree": 4, "disagree": 0}, "on_each_pair's_order": {"agree": 6, "disagree": 0}, "mean_difference": 2.0, "mean_absolute_difference_as_percent_of_the_mean_size": 37.2, "mean_absolute_difference_in_changes_between_members_as_percent_of_their_mean_size": 7.0}, "LC-ωPBE-D3(BJ) against ωB97M-V": {"on_each_member's_sign": {"agree": 4, "disagree": 0}, "on_each_pair's_order": {"agree": 6, "disagree": 0}, "mean_difference": 3.48, "mean_absolute_difference_as_percent_of_the_mean_size": 64.7, "mean_absolute_difference_in_changes_between_members_as_percent_of_their_mean_size": 1.3}, "CCSD(T) against ωB97M-V": {"on_each_member's_sign": {"agree": 4, "disagree": 0}, "on_each_pair's_order": {"agree": 6, "disagree": 0}, "mean_difference": 3.05, "mean_absolute_difference_as_percent_of_the_mean_size": 56.7, "mean_absolute_difference_in_changes_between_members_as_percent_of_their_mean_size": 2.6}}}, {"quantity": "the product's shortest bond from the centre to that ligand, in Å", "methods_and_checks": ["B3LYP-D4 in C-PCM water, with no outer waters. Each species' form was chosen by ωB97M-V, allowing for outer waters, and so needn't be its lowest without them, or in another method."], "members": [{"member": "n = 1", "note": "In [HfCl(OH)₃(H₂O)₂].", "B3LYP-D4": 2.552}, {"member": "n = 2", "note": "In [HfCl₂(OH)₂(H₂O)₂].", "B3LYP-D4": 2.498}, {"member": "n = 3", "note": "In [HfCl₃(OH)(H₂O)₂].", "B3LYP-D4": 2.444}, {"member": "n = 4", "note": "In [HfCl₄(H₂O)₂].", "B3LYP-D4": 2.414}]}]}